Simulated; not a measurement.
{"material": "amorphous As₅₀Sb₁₀Sn₁₀Te₃₀", "nominal_atomic_percent": {"As": 50.0, "Sb": 10.0, "Sn": 10.0, "Te": 30.0}, "how_its_cells_were_made": "A learned potential (a NEP) cooled 6 melts of about 100 atoms (starting temperature 1200 K) at 0.7 K/ps, under 0.3 GPa, and another, PET-MAD, annealed them. VASP, in r²SCAN+rVV10 without spin, then relaxed each glass's atoms and volume at 0 K. The melts were cooled under a load, which was chosen to bring six trial glasses near their measured densities. So fast a quench leaves more disorder than a real glass has, and the composition may really crystallise or unmix.", "cell": "Number 6 of 6. One cell's values scatter about the glass's.", "atoms_in_the_cell": {"As": 50, "Sb": 10, "Sn": 10, "Te": 30}, "structure": {"method": "A learned potential's quench, last relaxed in r²SCAN+rVV10 by our DFT code.", "cubic_cell_side_angstrom": 14.474, "positions_angstrom": {"As": [[4.27, 11.29, 12.58], [10.74, 7.11, 11.21], [13.08, 12.46, 3.15], [13.26, 4.27, 11.43], [8.63, 9.72, 7.61], [7.4, 7.82, 4.82], [9.58, 0.38, 0.35], [12.63, 0.7, 1.36], [12.19, 6.59, 14.1], [13.27, 10.3, 4.36], [11.12, 10.44, 13.71], [1.55, 0.02, 14.41], [14.16, 3.09, 13.42], [12.01, 10.8, 6.39], [3.71, 5.32, 1.21], [7.3, 7.6, 7.3], [7.13, 0.13, 2.37], [13.67, 13.96, 13.9], [12.28, 2.97, 0.52], [11.95, 6.83, 5.35], [10.23, 14.28, 4.38], [4.28, 10.95, 10.15], [8.48, 13.09, 5.78], [2.34, 6.35, 3.02], [8.04, 11.36, 4.01], [14.03, 8.56, 8.27], [0.94, 13.17, 3.37], [6.62, 14.33, 4.74], [1.79, 12.41, 1.17], [10.33, 2.37, 13.56], [6.51, 11.97, 9.82], [6.51, 11.03, 7.47], [14.23, 7.03, 4.61], [5.18, 8.65, 10.08], [10.36, 8.13, 13.45], [9.53, 5.09, 12.12], [1.13, 7.98, 6.45], [12.48, 13.65, 5.3], [0.98, 3.93, 10.29], [7.21, 3.48, 0.75], [11.34, 1.37, 11.54], [13.42, 1.51, 4.97], [13.88, 11.03, 8.1], [5.18, 8.89, 7.6], [13.17, 6.72, 11.86], [9.23, 9.5, 5.19], [13.74, 1.11, 12.06], [11.76, 8.4, 7.23], [8.73, 1.99, 2.04], [1.23, 9.92, 4.92]], "Sb": [[8.66, 5.42, 4.51], [5.82, 2.0, 6.13], [2.26, 4.13, 6.38], [4.8, 1.25, 1.62], [7.8, 4.46, 8.43], [0.41, 1.22, 2.75], [2.86, 8.91, 13.2], [3.19, 5.25, 11.28], [8.39, 5.89, 0.12], [5.19, 7.58, 1.73]], "Sn": [[2.95, 1.64, 9.17], [10.49, 1.95, 8.22], [13.63, 10.75, 0.3], [3.02, 13.65, 12.31], [7.12, 2.39, 12.19], [11.45, 8.44, 3.1], [13.32, 12.42, 10.85], [6.81, 10.87, 13.77], [9.83, 12.5, 9.4], [4.13, 13.02, 4.84]], "Te": [[10.74, 4.71, 8.56], [2.66, 7.76, 10.1], [9.94, 2.16, 5.45], [3.62, 1.79, 4.24], [4.48, 4.3, 8.42], [7.3, 5.77, 10.91], [4.81, 14.39, 7.72], [7.89, 1.6, 9.3], [7.3, 14.31, 13.51], [1.92, 6.01, 13.86], [3.03, 9.41, 1.57], [4.37, 12.86, 1.68], [0.25, 5.25, 8.18], [12.19, 14.25, 8.42], [4.2, 1.8, 11.94], [5.91, 7.93, 13.48], [0.31, 10.02, 12.31], [6.33, 4.49, 3.07], [0.77, 1.54, 6.93], [9.89, 10.4, 1.52], [13.72, 7.92, 1.28], [1.73, 13.46, 9.89], [0.44, 4.59, 3.9], [10.37, 5.59, 2.26], [4.06, 6.35, 4.98], [7.99, 10.28, 11.17], [11.55, 10.24, 10.02], [1.7, 11.59, 6.81], [10.62, 13.38, 12.07], [5.64, 10.42, 4.42]]}}, "density": {"method": "The volume that VASP's r²SCAN+rVV10 gave after the learned potential's quench.", "known_error": "It was about 4% under the measured density in 32 chalcogenide glasses and films.", "g_per_cm3": 5.46}, "thermal_conductivity": {"method": "Calculated by the harmonic theory of Allen and Feldman, in r²SCAN+rVV10 without spin, by our plane-wave PAW DFT code. That relaxed the cell's atoms again at its volume, to 0.003 eV/Å, and found its force constants by perturbation theory, at 300 eV and Γ. They were interpolated to 4×4×4 wavevectors. The long-ranged forces of the Born charges are left out in this cell, where the filled and empty levels at that k-point, which may be a defect's, lie within 0.5 eV, and the levels there are smeared by 0.05 eV. A mode's diffusivity sums its couplings to the others by the heat flux, and we gave that sum's delta function a Gaussian's standard deviation of 0.35 meV, which is four spacings of the lower half of the modes. The modes have Bose–Einstein statistics, and the structure is frozen at every temperature. Anharmonicity, the long free paths of sound waves, any electrons' heat and a film's interfaces are left out.", "known_error": "It usually reads low, and it failed its check on changes. For about 35 chalcogenide glasses and films at room temperature, it gave a median of about 0.75 of the measured value, and 0.6 to 1.15 for eight in ten. Most bulk selenides read about 0.7, as did Ge₂Sb₂Te₅, the best-measured film, while one laboratory's films and two Te-rich glasses mostly read high. It followed the changes among bulk Ge–Ga–Se glasses, but among like tellurides it did worse than assuming none. Other temperatures are unchecked, and many such glasses soften or crystallise below 600 K.", "cautions": ["Some of these results are doubtful; see the notes after them."], "at_300_k_w_per_m_k": 0.147, "along_x_y_and_z_at_300_k_w_per_m_k": [0.145, 0.15, 0.146], "by_temperature_w_per_m_k": {"100 K": 0.137, "150 K": 0.143, "200 K": 0.145, "250 K": 0.146, "300 K": 0.147, "400 K": 0.148, "500 K": 0.148, "600 K": 0.148}, "notes_on_the_results": {"cautions": ["In this cell, some interpolated modes away from Γ are imaginary, and are left out."]}}, "run_times": ["r²SCAN+rVV10 relaxation, perturbation theory and Allen–Feldman sums in our DFT code (100 atoms): 895 s on 16 vCPUs (AMD EPYC)."]}